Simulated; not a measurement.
{"formula": "C6H12Ga4O18P6", "space_group": "P-1", "property": "refractive index and optical absorption", "method": {"name": "r²SCAN+rVV10 by independent particles, moved to HSE06's gap, without excitons, local fields, phonons or spin–orbit coupling", "program": "dft", "known_error": "In our tests on 54 crystals with direct gaps over 1.2 eV, it missed the refractive index measured below the gap by 3% on average, while Abbe numbers were about a quarter too high, and absorption near the edge was often only half the measured."}, "notes": ["The onsets share the error of HSE06's gap. In our tests on 19 crystals other than halides to which it gave over 6 eV, HSE06 missed the measured gap, mostly an edge of absorption, by 0.65 eV on average, and was usually too narrow.", "The remaining notes are on the crystal's structure and ground state.", "The gap in r²SCAN+rVV10 is typically 20 to 30% too narrow, by our tests."], "values": {"refractive_index_at_long_wavelengths": 1.63, "electronic_permittivity": 2.65, "refractive_index_at_589_nm": 1.64, "refractive_index_at_589_nm_by_polarisation": {"at 31° from a": 1.63, "at 25° from b": 1.64, "at 39° from c": 1.65}, "birefringence_at_long_wavelengths": 0.011, "birefringence_at_589_nm": 0.012, "abbe_number": 69, "onset_of_direct_absorption_at_1_per_μm_eV": 7.17, "onset_above_band_gap_eV": 0.46, "onset_of_direct_absorption_at_10_per_μm_eV": 7.81, "direct_absorption_at_589_nm_per_μm": 0, "efficiency_of_an_ideal_solar_cell_0.5_μm_thick_by_direct_absorption_percent": 0.0}, "structure": {"cell": {"a": 5.083, "b": 7.991, "c": 12.293, "alpha": 91.52, "beta": 100.61, "gamma": 90.55}, "sites": [["Ga", "2i", 0.0051, 0.1147, 0.2389], ["Ga", "2i", 0.4569, 0.4408, 0.6901], ["H", "2i", -0.0298, 0.3863, 0.9596], ["H", "2i", 0.0589, 0.8334, 0.042], ["H", "2i", 0.2386, 0.8944, 0.4882], ["H", "2i", 0.4318, 0.1421, 0.9466], ["H", "2i", 0.4148, 0.9839, 0.6131], ["H", "2i", 0.4642, 0.3608, 0.9487], ["C", "2i", 0.0534, 0.2709, 0.9318], ["C", "2i", 0.3535, 0.2578, 0.9775], ["C", "2i", 0.4382, 0.934, 0.5316], ["P", "2i", 0.004, 0.7331, 0.2169], ["P", "2i", 0.3646, 0.2512, 0.4494], ["P", "2i", 0.4416, 0.2592, 0.1256], ["O", "2i", 0.0889, 0.2062, 0.3764], ["O", "2i", 0.1111, 0.0997, 0.7483], ["O", "2i", 0.1454, 0.4156, 0.7475], ["O", "2i", 0.2567, 0.7761, 0.8517], ["O", "2i", 0.2904, 0.1106, 0.1662], ["O", "2i", 0.3029, 0.7296, 0.2642], ["O", "2i", 0.3046, 0.3153, 0.5587], ["O", "2i", 0.3725, 0.4268, 0.1726], ["O", "2i", 0.475, 0.6308, 0.6097]], "relaxed_in": "r²SCAN+rVV10", "starting_structure": "a measured one from the Crystallography Open Database"}, "ground_state": {"method": "r²SCAN+rVV10", "program": "dft", "energy_above_hull_meV_per_atom": 9, "magnetic_order": "none"}, "notes_on_the_results": {"notes": ["Every transition is moved up by 1.19 eV, which makes the least direct gap 6.78 eV, as in HSE06. The band gap in HSE06 is 6.71 eV, and without phonons nothing is absorbed between the two.", "The transition across r²SCAN+rVV10's least direct gap, at Γ, is forbidden or nearly so: its Kane energy 2|p|²/m is under 0.01 eV. The first transition at that point whose mean Kane energy is 1 eV or more lies 1.26 eV higher.", "Direct absorption that is under 1 per μm, but can still matter in a thick piece, begins at the least direct gap of 6.78 eV.", "Some polarisation reaches 1 per μm at 6.97 eV, and at 7.44 eV all of them do, a spread of 0.47 eV. The first polarisation lies at 23° from b and the last at 28° from a, 77° apart.", "Up to 14 eV, the mean ε₂, smoothed, has peaks of 1.5 at 8.7 eV and 3.7 at 12.9 eV."]}, "run_times": {"this_property": ["HSE06 single point with band energies (46 atoms, 16 k-points, bands at 4 k-points): 33 s on 16 vCPUs (AMD EPYC).", "r²SCAN+rVV10 single point with independent-particle optics, 2 runs (46 atoms, 36 k-points): 31 s (1 k-point for the optics, 83 empty bands) and 9.1 min (123 empty bands) on 16 vCPUs (AMD EPYC).", "Together these used 2.7 vCPU-hours."]}}